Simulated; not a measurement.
{"formula": "ZrCl", "space_group": "R-3m", "property": "Seebeck coefficient against doping and temperature", "of": {"carriers": "electrons"}, "method": {"name": "Boltzmann equation at a constant relaxation time, on r²SCAN's bands with spin–orbit coupling and without rVV10", "program": "The DFT code and BoltzTraP2 26.3.1", "known_error": "In our tests on six undoped semimetals at 300 K, it had the wrong sign in four, and missed the measured coefficients by 9 to 177 μV/K. In later tests with the DFT code on ScAs and WSi₂, whose bands overlap by over 1 eV, it had the right signs, and missed their small coefficients by up to 7 μV/K. Our only test on a doped crystal whose bands overlap by over 0.1 eV in r²SCAN was Cu₃SbSe₄, which is really a semiconductor, and there it missed measured coefficients by up to 340 μV/K. Our checks add no k-points between the lines that a note describes, so a value can occasionally be off by several times what they show, above all where many bands cross near an edge, as in a supercell."}, "notes": ["Each mass is that of one parabolic band with as many electrons and the same conductivity or Seebeck coefficient. Those are of the electrons alone, and count the undoped crystal's own among them.", "While one sign of carrier conducts, the coefficient depends on how the relaxation time changes with energy, and not on its length. The second set of values has scattering in proportion to the density of states, which in doped crystals missed measurements by more, nearly always falling short, and sometimes had the wrong sign. Among undoped semimetals it had the measured sign in CoSi, NbP, NbAs, TaAs and ScAs, but on r²SCAN's bands not in Fe₂VAl.", "Doping only moves the Fermi level in the static crystal's bands, which is crude at 10²¹ per cm³. Phonon drag and polarons are left out, and whether the crystal can be so doped or so heated isn't calculated."], "caution": "Some of these results are doubtful; see the notes after them.", "structure": {"cell": {"a": 3.428, "c": 26.627}, "sites": [["Zr", "6c", 0, 0, 0.1222], ["Cl", "6c", 0, 0, 0.3904]], "relaxed_in": "r²SCAN+rVV10", "starting_structure": "a calculated one from the Materials Project"}, "values": {"net_doping_per_cm3": [1e+18, 1e+19, 1e+20, 1e+21], "seebeck_coefficient_microvolt_per_K": {"300 K": [-38, -39, -41, -42], "600 K": [-44, -44, -49, -70], "900 K": [-47, -47, -53, -82]}, "seebeck_coefficient_with_scattering_by_density_of_states_microvolt_per_K": {"300 K": [78, 77, 69, -13], "600 K": [77, 77, 77, 40], "900 K": [69, 69, 70, 60]}, "seebeck_coefficient_by_axis_microvolt_per_K": {"a": {"300 K": [-38, -38, -41, -43], "600 K": [-44, -44, -49, -70], "900 K": [-46, -47, -52, -82]}, "c": {"300 K": [-73, -72, -60, 3], "600 K": [-112, -111, -100, -34], "900 K": [-141, -140, -132, -80]}}, "conductivity_over_relaxation_time_1e18_per_ohm_m_s": {"300 K": [23, 23, 24, 36], "600 K": [26, 26, 27, 37], "900 K": [30, 30, 30, 39]}, "conductivity_over_relaxation_time_by_axis_1e18_per_ohm_m_s": {"a": {"300 K": [34, 35, 36, 53], "600 K": [39, 39, 40, 54], "900 K": [44, 44, 45, 58]}, "c": {"300 K": [0.67, 0.67, 0.73, 0.87], "600 K": [0.45, 0.45, 0.49, 0.7], "900 K": [0.35, 0.36, 0.38, 0.58]}}, "undoped_seebeck_coefficient_microvolt_per_K": {"300 K": -38, "600 K": -44, "900 K": -47}, "undoped_seebeck_coefficient_with_scattering_by_density_of_states_microvolt_per_K": {"300 K": 78, "600 K": 77, "900 K": 69}, "undoped_seebeck_coefficient_by_axis_microvolt_per_K": {"a": {"300 K": -38, "600 K": -43, "900 K": -46}, "c": {"300 K": -74, "600 K": -112, "900 K": -141}}, "undoped_conductivity_over_relaxation_time_1e18_per_ohm_m_s": {"300 K": 23, "600 K": 26, "900 K": 30}, "undoped_conductivity_over_relaxation_time_by_axis_1e18_per_ohm_m_s": {"a": {"300 K": 34, "600 K": 39, "900 K": 44}, "c": {"300 K": 0.67, "600 K": 0.45, "900 K": 0.35}}, "undoped_carriers_of_each_sign_per_cm3": {"300 K": 4.1e+20, "600 K": 4.8e+20, "900 K": 5.8e+20}, "fermi_level_above_the_conduction_band_bottom_eV": {"300 K": [0.04, 0.04, 0.05, 0.11], "600 K": [0.02, 0.02, 0.03, 0.1], "900 K": [-0.01, -0.01, 0.0, 0.08]}, "conductivity_mass_in_electron_masses": {"300 K": [1.2, 1.2, 1.2, 1.3], "600 K": [1.3, 1.3, 1.3, 1.3], "900 K": [1.4, 1.4, 1.4, 1.4]}, "seebeck_mass_in_electron_masses": {"300 K": [3.5, 3.5, 3.5, 3.1], "600 K": [3.2, 3.2, 3.2, 3.0], "900 K": [3.0, 3.0, 3.0, 2.9]}, "highest_power_factor_over_relaxation_time_1e10_W_per_m_K2_s": {"300 K": 6.4, "600 K": 18, "900 K": 26}, "doping_at_that_power_factor_per_cm3": {"300 K": 9e+20, "600 K": 1e+21, "900 K": 1e+21}, "seebeck_coefficient_at_that_power_factor_microvolt_per_K": {"300 K": -43, "600 K": -70, "900 K": -82}, "overlap_of_these_bands_eV": 0.19}, "ground_state": {"method": "r²SCAN+rVV10", "program": "dft", "energy_above_hull_meV_per_atom": 0, "magnetic_order": "none"}, "notes_on_the_results": {"notes": ["The undoped crystal's own electrons and holes change the coefficient by 10 μV/K or more up to 10²¹ per cm³ at 300 K, up to 10²¹ at 600 K and up to 10²¹ at 900 K, and the second set's often at heavier doping and lower temperature too. Those values hang on the overlap, and on giving electrons and holes the same relaxation time. r²SCAN can close a real gap. HSE06 gives these bands no gap.", "The bands have an overlap of 0.19 eV, against an overlap of 0.22 eV without spin–orbit coupling. A narrow gap or an overlap can change much with the method, and these results with it.", "Within 0.3 eV of their bottom, the conduction bands have minima at the zone-boundary point k = (0.5, 0, 0.5) (3 valleys) and at Γ (one valley, 0.24 eV higher). Here k is in the reciprocal axes of the conventional cell. Valleys with a barrier of under 15 meV between them count as one. Where two bands cross, the interpolation can make the crossing look like a valley.", "The sums count the calculated bands' states within 1.2 eV of the band edges, with BoltzTraP2's limit on the Fermi function's argument (fd._FD_XMAX) set to 60. For the second set, our script finds the mean squared velocity at each energy in bins of 0.005 meV, on up to eight randomly shifted k-meshes.", "BoltzTraP2 interpolated the bands from 1,757 k-points that symmetry leaves distinct, and misses further points near the edges by about 1 meV. The crystal's lattice planes lie up to 8.9 Å apart, so each k-point near a band edge was put on a line of 16 across the zone, at right angles to those planes. As a check, the sums were repeated with lines of half as many, and with a Fourier series that is smoother from one line to the next, and on a coarser mesh of the interpolated bands, each time with other random shifts. That changes the given tables of Seebeck coefficients and conductivities by 1% or less, with a coefficient's size taken as at least 86 μV/K and at most 500.", "If the real crystal has a gap, even HSE06 may leave it too narrow or closed, since the structure was relaxed without one, which can move the bonds that set it.", "The undoped values hang on the overlap, and the coefficient above all on the assumption that electrons and holes have the same relaxation time. At 300, 600 and 900 K the two sets disagree even in its sign, so the bands alone don't settle it.", "The values without an axis are for grains of all orientations side by side. It can conduct under 5% as well along c as it does at best, so the coefficient there is of little use, and a few carriers of the other sign can set it.", "The highest power factor is sought among the dopings of 10¹⁷ to 10²¹ per cm³ that give the coefficient the carriers' own sign, and leave the Fermi level within 0.5 eV of the overlap. At 600 and 900 K it is still rising at one of those limits. At 300, 600 and 900 K its coefficient is under 100 μV/K in size, so the carriers' own conduction of heat would leave a poor thermoelectric."]}, "run_times": {"this_property": ["r²SCAN single point, 2 runs (4 atoms): 3 s (98 k-points) and 20 s (2,700 k-points) on 4 vCPUs.", "r²SCAN single point with band energies, 2 runs (4 atoms, 578 k-points): 7 s (bands at 8 k-points) and 13 s (bands at 267 k-points) on 4 vCPUs (AMD EPYC).", "r²SCAN single point with band energies (4 atoms, 578 k-points, bands at 1,008 k-points): 9 s on 16 vCPUs (AMD EPYC).", "r²SCAN+SOC single point with band energies, 3 runs (4 atoms, 722 k-points): from 9 s (bands at 60 k-points) to 14 s (bands at 206 k-points) on 16 vCPUs (AMD EPYC), summing to 36 s.", "r²SCAN+SOC single point with band energies, 6 runs (4 atoms, 722 k-points): from 40 s to 1.9 min (both of those: bands at 214 k-points) on 4 vCPUs (Intel Xeon), summing to 8.4 min.", "BoltzTraP2, band interpolation and Boltzmann transport, 4 runs (4 atoms, 5 bands): from 18 s (889 irreducible k-points) to 44 s (1,757 irreducible k-points) on 4 vCPUs (AMD EPYC), summing to 2.0 min.", "BoltzTraP2, band interpolation and search for valleys (4 atoms, 5 bands, 482 irreducible k-points): 4 s on 4 vCPUs (AMD EPYC).", "Together these used 57 vCPU-minutes."]}}